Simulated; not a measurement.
{"formula": "Cs2SnW3O12", "space_group": "C2", "property": "relaxed structure and formation energy", "method": {"name": "r²SCAN", "program": "our DFT code", "known_error": "On oxides and halides in our tests, it missed measured formation enthalpies by 0.07 eV per atom and volumes by 1% on average. Its competing phases and elements may have used any of our builds. Put on one zero, their energies agreed within 0.13 meV per atom in nine of ten, but about one magnetic run in fifty ended in another state."}, "notes": ["A learned potential took the relaxation's first steps, and DFT finished it. No distortion of lower symmetry was looked for, except any that an order of spins or orbitals brings, so the crystal may be unstable against one.", "The values with spin–orbit coupling rest on a further run, with no atom moved. All the others leave it out. In our tests on six compounds, our DFT code and VASP differed by 0.01 eV per atom on average in the coupling's effect on the formation energy.", "The hull is built from a list of measured and predicted phases of these elements, in the same method. Most of those were relaxed by a learned potential and then loosely by DFT, which in a few left the potential's cell as it was.", "In our tests the cohesive energies of 22 transition metals missed by 0.4 eV per atom on average, and a compound carries its elements' errors in proportion.", "A label such as W1 counts that element's sites, in the structure's order.", "Our list of phases has no other structure of this formula, so none was compared.", "In a wide-gap oxide of Ti, V, Nb, Ta, Mo or W, the gap in r²SCAN is typically 0 to 15% below the measured edge of absorption, by our tests."], "values": {"formation_energy_eV_per_atom": -2.324, "energy_above_hull_meV_per_atom": 0, "cohesive_energy_eV_per_atom": 5.8, "band_gap_eV": 3.39, "gap_is_direct": false, "least_direct_gap_eV": 3.43, "density_g_per_cm3": 6.64, "volume_Å3_per_atom": 15.68, "magnetic_order": "none", "formation_energy_with_spin_orbit_eV_per_atom": -2.313, "band_gap_with_spin_orbit_eV": 3.32, "least_direct_gap_with_spin_orbit_eV": 3.35, "dimensions_of_bonding": 3, "is_polar": true, "nearest_neighbours_Å": {"W–O": 1.8, "Sn–O": 2.04, "Cs–O": 3.09}, "neighbours": {"Cs": "18 O at 3.09 to 3.98 Å", "Sn": "6 O (2 at 2.04 and 4 at 2.05 Å) [SnO₆ octahedron]", "W1 and W2": "6 O (4 at 1.80 to 1.87 and 2 at 2.12 to 2.14 Å) [WO₆ octahedron, uneven bonds, angles 81 to 99°]", "O1 and O5": "1 W at 1.87 Å, 1 Sn at 2.05 Å (W–O–Sn 130 to 138°) and 2 Cs (1 at 3.09 to 3.19 and 1 at 3.58 to 3.68 Å)", "O2 and O6": "2 W (1 at 1.80 to 1.81 and 1 at 2.12 to 2.14 Å) (142 to 148° apart) and 3 Cs at 3.31 to 3.80 Å", "O3": "2 W at 1.81 and 2.12 Å (137° apart) and 3 Cs (1 at 3.22, 1 at 3.66 and 1 at 3.74 Å)", "O4": "1 W at 1.86 Å, 1 Sn at 2.04 Å (W–O–Sn 149°) and 2 Cs at 3.37 and 3.69 Å"}, "shortest_distances_of_other_pairs_Å": {"Sn–W": 3.56, "W–W": 3.65}, "lowest_mixture_of_other_formulas": [{"formula": "Cs6W11O36", "space_group": "R-3c", "share_of_atoms": 0.736, "formation_energy_eV_per_atom": -2.405}, {"formula": "SnO2", "space_group": "P4_2/mnm", "share_of_atoms": 0.167, "formation_energy_eV_per_atom": -1.869, "structure_is_from": "the Materials Project"}, {"formula": "Cs2WO4", "space_group": "Pnma", "share_of_atoms": 0.097, "formation_energy_eV_per_atom": -2.377, "structure_is_from": "the Materials Project"}], "energy_above_that_mixture_meV_per_atom": -11}, "structure": {"cell": {"a": 12.555, "b": 7.444, "c": 7.297, "beta": 124.13}, "sites": [["Cs", "4c", 0.1284, 0, 0.3763], ["Sn", "2a", 0, 0.5286, 0], ["W", "2b", 0, 0.4844, 0.5], ["W", "4c", 0.2472, 0.7406, 0.9793], ["O", "4c", 0.0649, 0.5272, 0.3275], ["O", "4c", 0.1227, 0.3275, 0.6896], ["O", "4c", 0.1278, 0.6959, 0.6902], ["O", "4c", 0.1299, 0.3316, 0.0629], ["O", "4c", 0.1326, 0.7226, 0.0663], ["O", "4c", 0.1896, 0.0164, 0.9412]], "relaxed_in": "r²SCAN", "before_relaxation": {"source": "a guess, made by putting other elements into another crystal's structure, and relaxing or resizing it with learned potentials", "space_group": "C2", "cell": {"a": 12.568, "b": 7.452, "c": 7.301, "beta": 124.14}, "sites": [["Cs", "4c", 0.1297, 0, 0.3764], ["Sn", "2a", 0, 0.5349, 0], ["W", "2b", 0, 0.4887, 0.5], ["W", "4c", 0.2466, 0.7463, 0.9777], ["O", "4c", 0.065, 0.534, 0.3282], ["O", "4c", 0.1226, 0.3333, 0.6889], ["O", "4c", 0.1268, 0.7041, 0.6894], ["O", "4c", 0.1304, 0.3382, 0.0635], ["O", "4c", 0.1329, 0.7288, 0.0667], ["O", "4c", 0.1894, 0.0236, 0.9413]]}}, "notes_on_the_results": {"notes": ["Through its 6 O, Sn shares corners with 6 W. Through its 6 O, each W shares corners with 2 Sn and 4 W (W–O–W 137 to 148°). That count leaves out Cs.", "The formation energy is relative to bcc Cs, grey Sn, bcc W and O₂ molecules.", "The relaxed crystal is itself among the listed phases, one built by analogy with a form of Cs₂ZrW₃O₁₂.", "No moments survive from a start with parallel spins.", "The band gap is indirect, from a point near k = (0.82, 0.29, −0.21) to the zone-boundary point k = (1, 0, 0). The least direct gap lies at the zone-boundary point k = (1, 0, 0). Here k is in the reciprocal axes of the conventional cell."]}, "run_times": {"relaxation_and_ground_state": ["The learned potential PET-MAD, first guess at the structure, which DFT may not use (18 atoms): 12 s on 4 vCPUs (Intel Xeon).", "Our DFT code, r²SCAN single point, 2 runs (18 atoms): 12 s (24 k-points) and 16 s (36 k-points, spin-polarised) on 4 vCPUs.", "Our DFT code, r²SCAN single point (18 atoms, 5×5×5 k-mesh): 18 s on 16 vCPUs (Intel Xeon).", "Our DFT code, r²SCAN relaxation (18 atoms, 36 k-points, 7 steps): 10 s on 16 vCPUs (AMD EPYC).", "Our DFT code, r²SCAN single point with band energies, 2 runs (18 atoms, 36 k-points): 9 s (bands at 37 k-points) and 15 s (bands at 79 k-points) on 16 vCPUs (AMD EPYC).", "Our DFT code, r²SCAN+SOC single point with band energies (18 atoms, 24 k-points, bands at 11 k-points): 9 s on 16 vCPUs (AMD EPYC).", "Together these used 19 vCPU-minutes."]}}